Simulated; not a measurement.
{"formula": "C16H4F10N4", "space_group": "P-1", "property": "electric field gradients and quadrupole couplings", "method": {"name": "r²SCAN+rVV10", "program": "dft", "known_error": "In our tests on 74 crystals, 83 quadrupole couplings of various elements lay typically 10% from the measured ones, and within 25% four times in five, though small ones can be far off."}, "notes": ["The gradients are for atoms at rest. Vzz is the tensor's principal value of largest size. A coupling is the size of eQVzz/h, for the isotope's tabulated quadrupole moment Q (Stone, IAEA, INDC(NDS)-0833, 2021). A site's number counts its element's sites in the structure's order.", "Our tests had no ²H, and no ¹⁴N in a molecule. Where water or a CH₃, NH₃ or NH₄ group turns, a measured coupling is an average, and can be far smaller.", "The remaining notes are on the crystal's structure and ground state.", "In a crystal of molecules, the gap in r²SCAN+rVV10 was typically 35 to 45% narrower than by G₀W₀ in our tests."], "structure": {"cell": {"a": 4.786, "b": 7.011, "c": 10.519, "alpha": 86.58, "beta": 83.93, "gamma": 89.34}, "sites": [["C", "2i", 0.0308, 0.3823, 0.2893], ["C", "2i", 0.1518, 0.2062, 0.0838], ["C", "2i", 0.2489, 0.7018, 0.5291], ["C", "2i", 0.2618, 0.3246, 0.1876], ["C", "2i", 0.2956, 0.3972, 0.6483], ["C", "2i", 0.342, 0.8303, 0.4223], ["C", "2i", 0.3873, 0.5245, 0.5438], ["C", "2i", 0.4372, 0.2174, 0.6628], ["H", "2i", 0.231, 0.9652, 0.411], ["H", "2i", 0.3653, 0.1223, 0.7442], ["N", "2i", 0.0347, 0.7481, 0.6152], ["N", "2i", 0.0818, 0.4466, 0.7332], ["F", "2i", 0.062, 0.7044, 0.9654], ["F", "2i", 0.0645, 0.035, 0.1356], ["F", "2i", 0.3564, 0.1792, 0.9904], ["F", "2i", 0.3908, 0.4793, 0.1283], ["F", "2i", 0.4591, 0.2141, 0.2417]], "relaxed_in": "r²SCAN+rVV10", "starting_structure": "a measured one from the Crystallography Open Database"}, "values": {"sites": {"C1": {"Vzz_1e21_V_per_m2": 2.1, "asymmetry": 0.26}, "C2": {"Vzz_1e21_V_per_m2": -3.66, "asymmetry": 0.05}, "C3": {"Vzz_1e21_V_per_m2": 3.24, "asymmetry": 0.56}, "C4": {"Vzz_1e21_V_per_m2": -4.51, "asymmetry": 0.76}, "C5": {"Vzz_1e21_V_per_m2": 3.28, "asymmetry": 0.52}, "C6": {"Vzz_1e21_V_per_m2": 3.63, "asymmetry": 0.37}, "C7": {"Vzz_1e21_V_per_m2": 2.64, "asymmetry": 0.05}, "C8": {"Vzz_1e21_V_per_m2": 3.5, "asymmetry": 0.34}, "H1": {"Vzz_1e21_V_per_m2": 2.64, "asymmetry": 0.05, "isotope": "2H", "quadrupole_coupling_size_MHz": 0.183, "highest_NQR_line_MHz": 0.139}, "H2": {"Vzz_1e21_V_per_m2": 2.84, "asymmetry": 0.04, "isotope": "2H", "quadrupole_coupling_size_MHz": 0.196, "highest_NQR_line_MHz": 0.15}, "N1": {"Vzz_1e21_V_per_m2": -9.35, "asymmetry": 0.23, "Vzz_axis": "at 58° to its shortest bond (to C)", "isotope": "14N", "quadrupole_coupling_size_MHz": 4.62, "highest_NQR_line_MHz": 3.73}, "N2": {"Vzz_1e21_V_per_m2": -9.92, "asymmetry": 0.28, "Vzz_axis": "at 58° to its shortest bond (to C)", "isotope": "14N", "quadrupole_coupling_size_MHz": 4.9, "highest_NQR_line_MHz": 4.02}, "F1": {"Vzz_1e21_V_per_m2": 27.6, "asymmetry": 0.02}, "F2": {"Vzz_1e21_V_per_m2": 27.3, "asymmetry": 0.01}, "F3": {"Vzz_1e21_V_per_m2": 27.7, "asymmetry": 0.01}, "F4": {"Vzz_1e21_V_per_m2": 28.8, "asymmetry": 0.11}, "F5": {"Vzz_1e21_V_per_m2": 28.1, "asymmetry": 0.08}}}, "ground_state": {"method": "r²SCAN+rVV10", "program": "dft", "energy_above_hull_meV_per_atom": 212, "magnetic_order": "none"}, "notes_on_the_results": {"notes": ["By Löwdin's projections, N1's p orbital along the axis of Vzz holds 1.60 electrons, and the two across it 1.15 each on average; N2's p orbital along the axis of Vzz holds 1.61 electrons, and the two across it 1.13 each on average. These counts move charge from anions to cations, so they compare only between sites with like neighbours, and to about 0.03 electron. In our tests such counts followed large changes of a gradient, but not always those of about 10%."]}, "run_times": {"this_property": ["r²SCAN+rVV10 single point with electric field gradients (34 atoms, 120 k-points): 18 s on 16 vCPUs (AMD EPYC).", "r²SCAN+rVV10 single point (34 atoms, 120 k-points): 24 s on 16 vCPUs (AMD EPYC).", "Together these used 11 vCPU-minutes."]}}